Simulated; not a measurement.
{"formula": "CePaS3", "space_group": "Pnma", "property": "band gap", "method": {"name": "HSE06, without phonons or spin–orbit coupling", "program": "dft", "known_error": "In our tests HSE06 left no gap in two magnets that are measured to have one of about 1 eV or more."}, "notes": ["The calculation keeps the crystal's symmetry, so it could miss a gap that needs orbitals or charges to order, or atoms to pair.", "The remaining notes are on the crystal's structure and ground state.", "Few compounds of Pa have been made, so a missing competing phase is likelier than usual.", "r²SCAN leaves the 4f electron of trivalent Ce at the Fermi level, which can make an insulator a metal. A partly filled 4f shell has several states in r²SCAN, and a calculation can end in one that is up to 0.1 eV per atom above the lowest.", "A partly filled 5f shell has several states in r²SCAN, and a calculation can end in one that is up to 0.1 eV per atom above the lowest, with another gap and another ranking of the magnetic orders.", "r²SCAN puts the filled 5f levels of protactinium too high and the empty ones too low, which can close a gap.", "r²SCAN can give a metal moments that are too large, or that the real one lacks, and can choose the wrong order."], "caution": "The crystal's structure or ground state is in some doubt; see the notes after the results.", "structure": {"cell": {"a": 7.556, "b": 4.005, "c": 15.468}, "sites": [["Ce", "4c", 0.1048, 0.25, 0.2055], ["Pa", "4c", 0.2574, 0.25, 0.9591], ["S", "4c", 0.0102, 0.25, 0.4007], ["S", "4c", 0.1738, 0.25, 0.7808], ["S", "4c", 0.3771, 0.25, 0.5666]], "relaxed_in": "r²SCAN", "starting_structure": "a calculated one from the Alexandria database"}, "values": {"band_gap_eV": 0.0}, "ground_state": {"method": "r²SCAN", "program": "dft", "energy_above_hull_meV_per_atom": 9, "band_gap_eV": 0.0, "band_gap_with_spin_orbit_eV": 0.0, "magnetic_order": "antiferromagnetic"}, "notes_on_the_results": {"notes": ["The remaining notes are on the crystal's structure and ground state.", "The ground state's moments on protactinium are the spins alone, without the orbital moments that spin–orbit coupling brings. The real moments on protactinium, and their order, may be quite different, or they may vanish."]}, "run_times": {"this_property": ["HSE06 single point with band energies (20 atoms, 32 k-points, bands at 9 k-points, spin-polarised): 53 min on 32 vCPUs (Intel Xeon).", "PBEsol+U single point, with its SCF unconverged (20 atoms, 6 k-points, spin-polarised): 8.7 min on 4 vCPUs (Intel Xeon).", "PBEsol+U single point, 3 runs (20 atoms, 6 k-points, spin-polarised): 55 s to 15 min each on 4 vCPUs (Intel Xeon), summing to 17 min.", "PBEsol+U search for the lowest filling of the orbitals (20 atoms, 6 k-points, spin-polarised, light settings): 8.3 min on 4 vCPUs (Intel Xeon).", "HSE06 single point with band energies, with its SCF unconverged, 6 runs (20 atoms, 32 k-points, bands at 9 k-points, spin-polarised): 5.0 to 13 min each on 32 vCPUs (Intel Xeon), summing to 53 min.", "Together these used 59 vCPU-hours."]}}